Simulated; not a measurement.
{"formula": "K2NaUCl6", "space_group": "P2_1/c", "property": "effective masses", "method": {"name": "r²SCAN+U without spin–orbit coupling or phonons, as the bare bands' conductivity masses, averaged over each edge's carriers at 300 K", "program": "The DFT code and BoltzTraP2 26.3.1"}, "notes": ["A carrier's mass is the harmonic mean over directions.", "The distance to the next band is the least at one k-point, among the states within 0.1 eV of the edge.", "A density-of-states mass is that of one band with both spins which would hold as many carriers.", "The moments are held in their order, which a real crystal may have lost at 300 K. Another order, even of nearly the same energy, can halve or double a heavy mass.", "Values are capped at 50 mₑ. A heavier mass is only rough, and the interpolation's noise can make it far too light.", "These masses can depend strongly on the U, and with the same U two codes differed by a quarter in one of our tests. Real carriers in such a crystal may hop as small polarons, which are left out.", "In reality an actinide's 5f bands are much changed by spin–orbit coupling and by correlation, which are left out, so the figures for any edge that is made of them are only a rough guide.", "Coordinates of k are in the reciprocal axes of the conventional cell.", "The remaining notes are on the crystal's structure and ground state.", "The ground state's moments on uranium are the spins alone, without the orbital moments that spin–orbit coupling brings. The real moments on uranium, and their order, may be quite different, or they may vanish.", "In our tests on UO₂, CeO₂ and CeF₃, the gap in r²SCAN+U was about 1 to 3 eV too narrow (against the measured gaps in Chen and Kaltsoyannis, J. Phys. Chem. C 126, 11426, 2022; Lukens et al., Chemical Science, 2023; and Itoh et al., Journal of Luminescence, 2009).", "With spin–orbit coupling a gap in r²SCAN+U is usually too narrow, so it needn't be nearer the real one than the gap without.", "r²SCAN+U can choose the wrong magnetic order, or give one to a crystal that really has none."], "caution": "Some of these results are doubtful; see the notes after them.", "values": {"electron_mass_mₑ": 48, "electron_masses_by_direction_mₑ": {"at 11° from the normal to the ab plane": 37, "along b": 46, "at 11° from a": "over 50"}, "electron_density_of_states_mass_mₑ": 14, "effective_density_of_conduction_states_at_300_K_per_cm3": 1.3e+21, "conduction_bottom_at": "zone-boundary point k = (0.5, 0, 0)", "distance_to_the_next_conduction_band_of_its_spin_eV": 0.0, "distance_to_the_conduction_bottom_of_the_other_spin_eV": 0.25, "hole_mass_mₑ": "over 50", "hole_masses_by_direction_mₑ": {"at 20° from the normal to the bc plane": "over 50", "along b": "over 50", "along [10−1]": "over 50"}, "hole_density_of_states_mass_mₑ": 33, "effective_density_of_valence_states_at_300_K_per_cm3": 4.7e+21, "valence_top_at": "zone-boundary point k = (0.5, 0, 0)", "distance_to_the_next_valence_band_of_its_spin_eV": 0.0, "distance_to_the_valence_top_of_the_other_spin_eV": "over 3"}, "structure": {"cell": {"a": 7.304, "b": 7.73, "c": 12.662, "beta": 123.8}, "sites": [["K", "4e", 0.2172, 0.0756, 0.7447], ["Na", "2a", 0, 0, 0], ["U", "2d", 0.5, 0, 0.5], ["Cl", "4e", 0.1388, 0.1951, 0.4445], ["Cl", "4e", 0.2489, 0.702, 0.4391], ["Cl", "4e", 0.3655, 0.0387, 0.2496]], "relaxed_in": "r²SCAN+U (U = 1 eV on uranium)", "starting_structure": "a calculated one from the Alexandria database"}, "ground_state": {"method": "r²SCAN+U", "program": "dft", "energy_above_hull_meV_per_atom": 27, "magnetic_order": "ferromagnetic", "kind_of_order_is_decided_in_this_method": false}, "notes_on_the_results": {"notes": ["Electrons, whose edge lies at the zone-boundary point k = (0.5, 0, 0): 37.4 mₑ at 11° from the normal to the ab plane, 46.3 along b and 73 at 11° from a, with a harmonic mean of 48.3. Their density-of-states mass, that of one band with both spins which would hold as many carriers as all their valleys do, is 13.7 mₑ. At the edge's own wavevector, the next band of its spin lies 0.03 eV higher. Among the states within 0.1 eV of the edge, that vertical distance falls to zero. The other spin's edge lies about 0.25 eV higher.", "Holes, whose edge lies at the zone-boundary point k = (0.5, 0, 0): 470 mₑ at 20° from the normal to the bc plane, 550 along b and 590 along [10−1], with a harmonic mean of 530. Their density-of-states mass, that of one band with both spins which would hold as many carriers as all their valleys do, is 32.8 mₑ. At the edge's own wavevector, the next band of its spin lies 0.01 eV lower. Among the states within 0.1 eV of the edge, that vertical distance falls to zero. The other spin's edge lies about 3.37 eV lower.", "HSE06 puts the conduction bottom at Γ, so the electrons' masses may differ from these.", "The interpolation failed our checks on a uniform k-mesh of 96 points, so these masses are from one of 240, with any finer points near the band edges.", "The remaining notes are on the crystal's structure and ground state.", "The magnetic order is undecided, since the lowest states are too close to rank with confidence. The spins lie 7.3 Å or more apart and hardly couple, so they would be paramagnetic at all but the lowest temperatures."], "on_the_method": {"known_error": "We have no test on magnets or on bands as narrow as its electrons' and holes', whose masses depend strongly on the functional and the U, and whose real carriers often hop as small polarons."}}, "run_times": {"this_property": ["r²SCAN+U single point with band energies, 10 runs (20 atoms, 72 k-points, spin-polarised): from 69 s (bands at 5 k-points) to 6.2 min (bands at 320 k-points) on 16 vCPUs (Intel Xeon), summing to 35 min.", "BoltzTraP2, band interpolation and Boltzmann transport, 2 runs (20 atoms, 21 bands): 5 s (91 irreducible k-points) and 7 s (435 irreducible k-points) on 4 vCPUs (AMD EPYC).", "Together these used 9.4 vCPU-hours."]}}